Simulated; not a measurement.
{"formula": "Au4Bi3Sb", "space_group": "Pm-3m", "property": "plasma frequency and Fermi velocity", "method": {"name": "r²SCAN+rVV10", "program": "The DFT code and BoltzTraP2 26.3.1", "known_error": "In our tests on 28 metals, its plasma frequencies missed the measured ones by 13% in the median and were mostly too high, most of all in the magnets Fe and FeSn, at 1.7 and 2.6 times the measured."}, "notes": ["BoltzTraP2 interpolated the bands from 650 irreducible k-points. The sums over the Fermi surface are at 300 K, without spin–orbit coupling. The plasma frequency is Drude's, unscreened. All electrons are taken to have one mean free path λ, which isn't calculated. Correlations that make electrons heavier are left out."], "values": {"plasma_frequency_eV": 9.07, "rms_fermi_velocity_1e5_m_per_s": 12.9, "resistivity_times_mean_free_path_1e-16_ohm_m2": 8.04}, "structure": {"cell": {"a": 5.807}, "sites": [["Au", "1a", 0, 0, 0], ["Au", "3c", 0, 0.5, 0.5], ["Bi", "3d", 0.5, 0, 0], ["Sb", "1b", 0.5, 0.5, 0.5]], "relaxed_in": "r²SCAN+rVV10", "starting_structure": "a calculated one from the Alexandria database"}, "ground_state": {"method": "r²SCAN+rVV10", "program": "dft", "energy_above_hull_meV_per_atom": 44, "magnetic_order": "none"}, "notes_on_the_results": {"notes": ["On their own k-mesh, these sums have 0.46 states per eV and atom at the Fermi level."]}, "run_times": {"this_property": ["r²SCAN+rVV10 single point with band energies, 2 runs (8 atoms, 256 k-points): 10 s (bands at 28 k-points) and 14 s (bands at 55 k-points) on 4 vCPUs (AMD EPYC).", "r²SCAN+rVV10 single point with band energies, 7 runs (8 atoms, 256 k-points): from 7 s (bands at 280 k-points) to 24 s (bands at 650 k-points) on 16 vCPUs (AMD EPYC), summing to 1.9 min.", "BoltzTraP2, band interpolation and Boltzmann transport, 5 runs (8 atoms, 9 bands): from 14 s (110 irreducible k-points) to 27 s (650 irreducible k-points) on 4 vCPUs (AMD EPYC), summing to 89 s.", "Together these used 38 vCPU-minutes."]}}